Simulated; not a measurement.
{"formula": "RbLiPbBr4", "space_group": "P2_1/m", "property": "spin–orbit splittings at the band edges", "method": {"name": "r²SCAN with spin–orbit coupling", "program": "dft", "known_error": "In our tests on 11 semiconductors with no atom heavier than tellurium, r²SCAN's split-off energies were typically 5% under the measured ones (in Carrier and Wei, arXiv:cond-mat/0403409), while its gaps are usually too narrow, and its spin splittings have had only one test against measurement (Sakano et al., arXiv:1205.3005)."}, "notes": ["The bands, and so the gap, were made self-consistent with spin–orbit coupling, with no atom moved.", "The crystal has an inversion, which with time reversal keeps every level twofold, so no band's spins are split.", "Coordinates of k are in the reciprocal axes of the conventional cell.", "The remaining notes are on the crystal's structure and ground state.", "Without spin–orbit coupling, the gap in r²SCAN+rVV10 of a halide of Tl or Pb is typically about 10% too narrow.", "With spin–orbit coupling a gap in r²SCAN+rVV10 is usually too narrow, so it needn't be nearer the real one than the gap without."], "values": {"r²SCAN_gap_without_the_coupling_eV": 3.82, "r²SCAN_gap_with_the_coupling_eV": 3.16, "valence_top_at": "near k = (0, 0.29, 0.5)", "conduction_bottom_at": "zone-boundary point k = (0, 0, 0.5)", "valence_spin_splitting_meV": 0, "valence_spin_splitting_coefficient_α_eV_Å": 0, "conduction_spin_splitting_meV": 0, "conduction_spin_splitting_coefficient_α_eV_Å": 0}, "structure": {"cell": {"a": 6.964, "b": 7.247, "c": 9.237, "beta": 109.35}, "sites": [["Rb", "2e", 0.251, 0.25, 0.4401], ["Li", "2e", 0.7218, 0.25, 0.8155], ["Pb", "2e", 0.2707, 0.25, 0.9448], ["Br", "2e", 0.9198, 0.25, 0.6415], ["Br", "2e", 0.9374, 0.25, 0.0836], ["Br", "4f", 0.4782, 0.5071, 0.7747]], "relaxed_in": "r²SCAN+rVV10", "starting_structure": "a calculated one from the Alexandria database"}, "ground_state": {"method": "r²SCAN+rVV10", "program": "dft", "energy_above_hull_meV_per_atom": 34, "magnetic_order": "none"}, "notes_on_the_results": {"notes": ["Without the coupling, neither edge is a threefold level that lies clear of the other bands, so no split-off energy is given."]}, "run_times": {"this_property": ["r²SCAN single point (14 atoms, 24 k-points): 15 s on 4 vCPUs (Intel Xeon).", "r²SCAN single point (14 atoms, 100 k-points): 13 s on 16 vCPUs (Intel Xeon).", "r²SCAN single point with band energies, 2 runs (14 atoms, 24 k-points): 8 s (bands at 30 k-points) and 11 s (bands at 77 k-points) on 16 vCPUs (Intel Xeon).", "r²SCAN+SOC single point with band energies (14 atoms, 24 k-points, with a search for the band edges over many further k-points): 13 s on 16 vCPUs (Intel Xeon).", "Together these used 13 vCPU-minutes."]}}